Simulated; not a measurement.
{"formula": "Ca2DyUO6", "space_group": "R3", "property": "band gap", "method": {"name": "HSE06, without phonons or spin–orbit coupling", "program": "our DFT code", "known_error": "We have no test on such magnets, and in our tests on four magnetic dioxides of actinides HSE06 missed the measured gap by 0.3 eV on average."}, "notes": ["HSE06's band edges were sought on its k-mesh, at points where the ground state's bands lie at or near their edges, and where its own levels pointed to a narrower gap. So a place that symmetry doesn't fix is usually taken from those bands, and is only rough.", "Real 4f levels can lie within the gap, and absorb light below it.", "Spin–orbit coupling, which is left out, splits a partly filled f shell, and may change this gap markedly.", "Coordinates of k are in the reciprocal axes of the conventional cell.", "The remaining notes are on the crystal's structure and ground state.", "Dy is calculated as trivalent, with its 4f electrons held in the core, so their moment and levels are left out. Its PAW file is pslibrary's, regenerated with an added f projector that was set by agreement with VASP.", "The ground state's moments on uranium are the spins alone, without the orbital moments that spin–orbit coupling brings. The real moments on uranium, and their order, may be quite different, or they may vanish.", "The ground state's band edges weren't searched for again with spin–orbit coupling, so its gap with that may be too wide. VASP's runs for spin–orbit coupling didn't start from the ground state's filling of the orbitals, and with a U they may have ended in others.", "The ground state's values with spin–orbit coupling are our DFT code's without it, plus the changes that VASP finds in r²SCAN+U, since our DFT code can't add it with our PAW files that hold 4f electrons in the core.", "r²SCAN+U can choose the wrong magnetic order, or give one to a crystal that really has none."], "caution": "The crystal's structure or ground state is in some doubt; see the notes after the results.", "structure": {"cell": {"a": 5.826, "c": 14.972}, "sites": [["Ca", "3a", 0, 0, 0], ["Ca", "3a", 0, 0, 0.4963], ["Dy", "3a", 0, 0, 0.2186], ["U", "3a", 0, 0, 0.7141], ["O", "9b", 0.0563, 0.3489, 0.7834], ["O", "9b", 0.0631, 0.6956, 0.2873]], "relaxed_in": "r²SCAN+U (U = 1 eV on uranium)", "starting_structure": "a calculated one from the Alexandria database"}, "values": {"band_gap_eV": 4.05, "gap_type": "direct", "valence_top_at": "near k = (0, 0, 1.16)", "conduction_bottom_at": "near k = (0, 0, 1.16)", "least_direct_gap_eV": 4.05, "band_gap_with_spin_orbit_eV": null, "sizes_of_the_largest_moments_within_atomic_spheres_μB": {"U": 0.88}}, "ground_state": {"method": "r²SCAN+U", "program": "our DFT code", "energy_above_hull_meV_per_atom": 2, "band_gap_eV": 2.76, "band_gap_with_spin_orbit_eV": 2.42, "magnetic_order_without_4f_moments": "ferromagnetic", "kind_of_order_is_decided_in_this_method": false}, "notes_on_the_results": {"notes": ["Both edges belong to the majority spin.", "The valence bands are as high at a point near k = (0.25, 0.25, 1.5), to within 0.01 eV.", "HSE06 with spin–orbit coupling isn't set up here for magnets. The change that the coupling makes in VASP's r²SCAN+U would leave a gap of 3.71 eV, but what it does to this partly filled shell there needn't hold in HSE06.", "The remaining notes are on the crystal's structure and ground state.", "The magnetic order is undecided, since the lowest states are too close to rank with confidence.", "The gap depends on the order: in r²SCAN+U and on the same k-points, another state, with opposed spins and no net moment, has a gap that is 0.09 eV wider."]}, "run_times": {"this_property": ["Our DFT code, HSE06 single point with band energies, 2 runs (10 atoms, 4×4×4 k-mesh, bands at 3 k-points, spin-polarised): 94 s to 2.6 min each on 16 vCPUs (Intel Xeon).", "Our DFT code, PBEsol+U single point, 2 runs (10 atoms, 16 k-points, spin-polarised): 8 to 11 s each on 4 vCPUs (Intel Xeon).", "Our DFT code, PBEsol+U search for the lowest filling of the orbitals (10 atoms, 16 k-points, spin-polarised, light settings): 11 s on 4 vCPUs (Intel Xeon).", "Together these used 69 vCPU-minutes."]}}